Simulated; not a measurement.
{"formula": "MgHgZn2S4", "space_group": "I-42m", "property": "refractive index and optical absorption", "method": {"name": "r²SCAN by independent particles, moved to HSE06's gap, without excitons, local fields, phonons or spin–orbit coupling", "program": "dft", "known_error": "In our tests on 54 crystals with direct gaps over 1.2 eV, it missed the refractive index measured below the gap by 3% on average, while Abbe numbers were about a quarter too high, and absorption near the edge was often only half the measured."}, "notes": ["The onsets share the error of HSE06's gap. In our tests on 150 semiconductors to which it gave 1 to 4 eV, HSE06 missed the measured gap by 0.3 eV on average, and was up to about 1 eV too narrow in ionic ones.", "The remaining notes are on the crystal's structure and ground state.", "The gap in r²SCAN is typically 20 to 30% too narrow, by our tests."], "values": {"refractive_index_at_long_wavelengths": 2.31, "electronic_permittivity": 5.35, "refractive_index_at_589_nm": 2.45, "birefringence_at_long_wavelengths": 0.003, "birefringence_at_589_nm": 0.002, "abbe_number": null, "onset_of_direct_absorption_at_1_per_μm_eV": 2.71, "onset_above_band_gap_eV": 0.03, "onset_of_direct_absorption_at_10_per_μm_eV": 3.65, "direct_absorption_at_589_nm_per_μm": 0, "efficiency_of_an_ideal_solar_cell_0.5_μm_thick_by_direct_absorption_percent": 8.4}, "structure": {"cell": {"a": 5.544, "c": 11.337}, "sites": [["Mg", "2a", 0, 0, 0], ["Hg", "2b", 0, 0, 0.5], ["Zn", "4d", 0, 0.5, 0.25], ["S", "8i", 0.2406, 0.2406, 0.1358]], "relaxed_in": "r²SCAN", "starting_structure": "a calculated one from the Alexandria database"}, "ground_state": {"method": "r²SCAN", "program": "dft", "energy_above_hull_meV_per_atom": 31, "magnetic_order": "none"}, "notes_on_the_results": {"notes": ["Every transition is moved up by 0.62 eV, which makes the least direct gap 2.68 eV, as in HSE06. That is also its band gap.", "The transition across r²SCAN's least direct gap, at Γ, is allowed: its Kane energy 2|p|²/m is 5.59 eV, as a mean over polarisations (8.4 across c and 0.00 along c). That is summed over the 2 transitions within about 0.03 eV of the lowest. Another strong transition lies only 0.08 eV higher, and isn't counted.", "The polarisations' onsets lie close together: their spread, from where one reaches 1 per μm to where all do, is 0.08 eV.", "Up to 10 eV, the mean ε₂, smoothed, has peaks of 5.7 at 4.4 eV, 8.9 at 6.7 eV and 8.1 at 8.6 eV.", "The mean index rises by 0.1423 from 656 to 486 nm, for an Abbe number of 10.2, which doesn't count, since the crystal absorbs at or near those wavelengths.", "Sunlight (AM1.5G) offers 4.2 mA/cm² above the band gap of 2.68 eV, of which a film 500 nm thick on a mirror, with no reflection at its front, absorbs 3.8. With only the radiative loss of a perfect absorber with that gap, a film's efficiency would be 8.4%."]}, "run_times": {"this_property": ["HSE06 single point with band energies (8 atoms, 75 k-points, bands at 2 k-points): 20 s on 16 vCPUs (AMD EPYC).", "r²SCAN single point with independent-particle optics, 2 runs (8 atoms, 5×5×5 k-mesh): 10 s (1 k-point for the optics, 14 empty bands) and 68 s (34 empty bands) on 4 vCPUs (AMD EPYC).", "Together these used 11 vCPU-minutes."]}}